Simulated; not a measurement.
{"formula": "CsRbSnS3", "space_group": "C2/m", "property": "relaxed structure and formation energy", "method": {"name": "r²SCAN+rVV10", "program": "dft"}, "notes": ["A learned potential took the relaxation's first steps, and DFT finished it. No distortion of lower symmetry was looked for, except any that an order of spins or orbitals brings, so the crystal may be unstable against one.", "The values with spin–orbit coupling rest on a further run, with no atom moved. All the others leave it out.", "The hull is built from a list of measured and predicted phases of these elements, in the same method. Most of those were relaxed by a learned potential and then loosely by DFT, which in a few left the potential's cell as it was.", "A label such as S1 counts that element's sites, in the structure's order.", "The formation energy is relative to bcc Cs, bcc Rb, grey Sn and orthorhombic S₈.", "Our list of phases has no other structure of this formula, so none was compared.", "The gap in r²SCAN+rVV10 is typically 20 to 30% too narrow, by our tests."], "structure": {"cell": {"a": 14.098, "b": 7.1, "c": 10.108, "beta": 126.68}, "sites": [["Cs", "4i", 0.1918, 0, 0.8173], ["Rb", "4i", 0.4198, 0, 0.6403], ["Sn", "4i", 0.1272, 0, 0.1951], ["S", "4g", 0, 0.2549, 0], ["S", "4i", 0.1223, 0, 0.4219], ["S", "4i", 0.3108, 0, 0.2417]], "relaxed_in": "r²SCAN+rVV10", "before_relaxation": {"source": "a calculated one, made by putting other elements into a structure from the Materials Project or the Crystallography Open Database and relaxing it with the learned potential PET-OMat", "space_group": "C2/m", "cell": {"a": 14.421, "b": 7.321, "c": 10.36, "beta": 126.14}, "sites": [["Cs", "4i", 0.185, 0, 0.8106], ["Rb", "4i", 0.4165, 0, 0.6293], ["Sn", "4i", 0.1255, 0, 0.1886], ["S", "4g", 0, 0.2496, 0], ["S", "4i", 0.1224, 0, 0.4136], ["S", "4i", 0.3057, 0, 0.2317]]}}, "values": {"formation_energy_eV_per_atom": -1.143, "energy_above_hull_meV_per_atom": 0, "cohesive_energy_eV_per_atom": 3.53, "band_gap_eV": 2.8, "gap_is_direct": true, "least_direct_gap_eV": 2.8, "density_g_per_cm3": 3.55, "volume_Å3_per_atom": 33.81, "magnetic_order": "none", "formation_energy_with_spin_orbit_eV_per_atom": -1.141, "band_gap_with_spin_orbit_eV": 2.81, "least_direct_gap_with_spin_orbit_eV": 2.81, "dimensions_of_bonding": 3, "is_polar": false, "nearest_neighbours_Å": {"Sn–S": 2.33, "Rb–S": 3.23, "Cs–S": 3.5}, "neighbours": {"Cs": "7 S at 3.50 to 3.97 Å [distorted CsS₇ pentagonal bipyramid; 2 more S at 4.47 Å]", "Rb": "7 S at 3.23 to 3.59 Å [distorted RbS₇ pentagonal bipyramid]", "Sn": "4 S (1 at 2.33, 1 at 2.34 and 2 at 2.48 Å) [SnS₄ tetrahedron, angles 94 to 119°]", "S1": "2 Sn at 2.48 Å (86° apart), 2 Rb at 3.55 Å and 2 Cs at 3.97 Å", "S2": "1 Sn at 2.33 Å, 3 Rb (1 at 3.38 and 2 at 3.59 Å) and 2 Cs at 3.50 and 3.56 Å", "S3": "1 Sn at 2.34 Å, 2 Rb at 3.23 and 3.35 Å and 3 Cs (1 at 3.55 and 2 at 3.60 Å)"}, "shortest_distances_of_other_pairs_Å": {"Sn–Sn": 3.39, "Rb–Sn": 3.88}, "lowest_mixture_of_other_formulas": [{"formula": "Cs2SnS3", "space_group": "C2/m", "share_of_atoms": 0.5, "formation_energy_eV_per_atom": -1.16, "structure_is_by_analogy": true}, {"formula": "Rb2SnS3", "space_group": "P-1", "share_of_atoms": 0.5, "formation_energy_eV_per_atom": -1.118, "structure_is_by_analogy": true}], "energy_above_that_mixture_meV_per_atom": -4}, "notes_on_the_results": {"notes": ["Through its 4 S, Sn shares an edge with 1 Sn. That count leaves out Cs and Rb.", "The relaxed crystal is itself among the listed phases, one from OQMD.", "No moments survive from a start with parallel spins.", "The band gap is direct, at Γ."], "on_the_method": {"known_error": "On compounds with a large volume per atom in our tests, it missed measured formation enthalpies by 0.06 eV per atom and volumes by 1.7% on average. Its competing phases and elements may have used any of our builds. Put on one zero, their energies agreed within 0.13 meV per atom in nine of ten, but about one magnetic run in fifty ended in another state."}}, "run_times": {"relaxation_and_ground_state": ["The learned potential PET-MAD, first guess at the structure, which DFT may not use (12 atoms): 21 s on 4 vCPUs (AMD EPYC).", "r²SCAN+rVV10 single point, 3 runs (12 atoms): from 10 s (18 k-points) to 22 s (108 k-points) on 4 vCPUs (Intel Xeon), summing to 49 s.", "r²SCAN+rVV10 relaxation (12 atoms, 24 k-points, 6 steps): 20 s on 4 vCPUs (Intel Xeon 6975P-C).", "r²SCAN+rVV10 single point with band energies, 2 runs (12 atoms, 30 k-points): 8 s (bands at 5 k-points) and 39 s (bands at 72 k-points) on 4 vCPUs.", "r²SCAN+rVV10+SOC single point with band energies (12 atoms, 18 k-points, bands at 9 k-points): 8 s on 16 vCPUs (AMD EPYC).", "Together these used 11 vCPU-minutes."]}}